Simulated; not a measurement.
{"material": "A free film of polar orthorhombic (Pca2₁) ZrO2 with (010) faces, 8 layers of cations thick, at its crystal's own lattice, with 2 × (H2O taken up) on each face of the cell", "series": ["A free film of polar orthorhombic (Pca2₁) ZrO2 with (010) faces, 8 layers of cations thick, at its crystal's own lattice, with both faces ended alike. What changes is the ending.", "A free film of polar orthorhombic (Pca2₁) ZrO2 with (010) faces, at its crystal's own lattice, with 2 × (H2O taken up) on each face of the cell. What changes is the thickness.", "A free film of a compound in the phase polar orthorhombic (Pca2₁) with (010) faces, 8 layers of cations thick, at its crystal's own lattice, with 2 × (H2O taken up) on each face of the cell. What changes is the compound.", "A free film of ZrO2 with faces that come from the fluorite cube's {100}, 8 layers of cations thick, at its crystal's own lattice, with 2 × (H2O taken up) on each face of the cell. What changes is the phase and its face."], "method": "Plane-wave PAW DFT in VASP 6.6.1, with static nuclei and a 600 eV cutoff, on a neutral periodic film of Zr16O36H8 with 14 Å of vacuum and a dipole correction. It was cut from the crystal's r²SCAN+rVV10 structure (indexed on a cell of 5.273, 5.062 and 5.085 Å at 90.0°, 90.0° and 90.0°), with a face of 5.085 × 5.273 Å at 90.0°. Energies are on a 2×2 k-mesh that is shifted off Γ. Levels are on a 2×2 one with Γ, which can miss a band's edge, and so are HSE06's energies, as differences from r²SCAN+rVV10's. One-shot HSE06 is HSE06's energy and levels on r²SCAN+rVV10's orbitals, without self-consistency. There is no vibrational energy, substrate or electrode. The learned potential PET-MAD, with an electrostatic term of ours, relaxed 653 arrangements of a face on 1 cut of the crystal, with the inside held, and then 48 whole films. It also relaxed 8 starts made from the forms that like films take at another thickness or strain, in a smaller cell or in a like compound. With steps from PET-MAD, r²SCAN+rVV10 relaxed 7 structures, and this is the lowest that keeps the phase. The others ended +0.00, +0.09, +0.09, +0.17, +0.17 and +0.17 eV from it. No larger cell was searched, and no other phase unless this film or a like one fell into it. Every atom was free, with no symmetry. The other functionals' values are single points on that structure and on its crystal's. By our own marks, a film keeps its phase if at most a twentieth of its middle layers' bonds break, as few are new, and as vectors they lie within 0.35 Å of the crystal's on average. A bond that moves by over 1.2 Å counts as broken.", "known_errors": ["r²SCAN+rVV10's adsorption energies of water, with no vibrations, against 10 heats measured on oxides' powders: 39% off on average (our mark is 25%), and 10 are too large in size; the changes between them are 59% off (mark 50%), and 26 of 33 go the right way. This missed our marks.", "r²SCAN+rVV10's adsorption energies of water and ammonia, with no vibrations, against 6 from thermal desorption off single faces of TiO2 and MgO: 24% off on average (our mark is 25%), and 5 are too large in size; the changes between them are 40% off (mark 50%), and 6 of 6 go the right way. This met our marks.", "r²SCAN+rVV10's surface energies with water, against 7 measured on powders: 62% off on average (our mark is 25%), and 0 are too large in size; the changes between them are 92% off (mark 50%), and 13 of 17 go the right way. This missed our marks.", "The crystals' ionisation energies in HSE06, one-shot or self-consistent, against 9 from photoemission on oxides and GaN: 7% off on average (our mark is 10%), and 3 are too large in size; the changes between them are 71% off (mark 50%), and 24 of 27 go the right way. This missed our marks.", "A search with twice the effort, from another seed, found a lower form, by over 0.02 J/m², in 3 of 34 films with an ending or moved ions that keep their phase. The largest gain was 0.09 J/m², or 8% of their mean surface energy.", "The records give the forms so found, but a film with no such start may have missed as much.", "With hydrogen on the faces, the levels depend on which of several nearly tied arrangements is lowest. In 33 of our first 94 watered films with several forms, those within 0.1 eV of each other differed by over 0.5 eV in the vacuum's step, and by up to 1.9 eV, or 30% of an ionisation energy.", "In PBEsol, Quantum ESPRESSO's energies for each area differ from VASP's by 1.1% on average, in 82 of our bare films.", "On average over the 319 of our bare ZrO2 films that had both, one-shot HSE06 differs from self-consistent HSE06 by 0.2% in the energy for each area, +0.05 eV (+0.6%) in the ionisation energy and +0.12 eV (+2.4%) in the gap."], "doubts": ["Some of these results are doubtful; see the notes after them."], "thickness_at_the_crystal's_density_nm": 2.02, "r²SCAN+rVV10_phase": "Of the 68 bonds that its middle has as cut, it has broken 0, and it has made 0 new. As vectors they lie 0.02 Å from the crystal's. The coordination there is 6.8. So it keeps its phase.", "energies": {"about": "The film's energy over that of its crystal and the gases, for the area of its two faces, so it's their mean. The cell takes up 4 H2O, as free molecules at 0 K.", "surface_energy_J_per_m2": {"r²SCAN+rVV10": -0.125, "r²SCAN": -0.164, "PBEsol": -0.173, "LDA": -0.45, "one-shot HSE06": -0.051, "HSE06": -0.056}, "the_compound's_usual_phase": "monoclinic (P2₁/c)", "the_film's_energy_over_that_phase's_crystal_and_the_gases_meV_per_cation": {"r²SCAN+rVV10": 8.5, "r²SCAN": 15.7, "PBEsol": 16.0, "LDA": -54.0, "one-shot HSE06": 51.6, "HSE06": 51.0}, "its_own_crystal's_part_of_that_meV_per_cation": {"r²SCAN+rVV10": 34.8, "r²SCAN": 50.0, "PBEsol": 52.3, "LDA": 40.1, "one-shot HSE06": 62.4, "HSE06": 62.7}, "coverage": "7.46 × (H2O taken up) per nm²", "energy_of_the_change_from_the_bare_film_eV": {"for": "each (H2O taken up)", "r²SCAN+rVV10": -1.856, "r²SCAN": -1.695, "PBEsol": -1.575, "LDA": -1.99, "one-shot HSE06": -1.507, "HSE06": -1.508, "methods_agree_on_the_sign": "yes"}}, "r²SCAN+rVV10_stress": {"about": "The film's stress beyond its crystal's, as the mean of its two faces. It's positive where a face would shrink, and x is along the cell's first axis.", "surface_stress_N_per_m": {"xx": -0.8, "yy": -1.33, "xy": 0.0}}, "r²SCAN+rVV10_polarisation": {"cations'_mean_shift_against_the_anions_along_x_y_and_the_normal_A": {"in_the_crystal": [-0.289, 0.0, 0.0], "in_the_film's_middle": [-0.297, 0.0, 0.0]}, "about_that_shift": "The film's is the crystal's, plus the mean change in each middle cation's offset from the centre of the 8 anions that are its nearest in the unstrained crystal.", "that_shift_in_the_middle_along_the_crystal's_as_percent_of_it": 103}, "levels_eV": {"the_top's_vacuum_over_the_bottom's": {"r²SCAN+rVV10": 0.0, "r²SCAN": 0.0, "PBEsol": 0.0, "LDA": 0.0, "HSE06": -0.01}, "about_the_edges": "Against the vacuum beside each face. The film's own edges are its last filled and first empty levels, wherever in the film they lie. The crystal's edges are those of the bulk, placed by the mean potential at the middle layers' cations, so they leave out surface states and confinement.", "the_film's_own_edges": {"r²SCAN+rVV10": {"top": {"ionisation_energy": 7.2, "electron_affinity": 2.76}, "bottom": {"ionisation_energy": 7.2, "electron_affinity": 2.76}, "gap": 4.44}, "one-shot HSE06": {"top": {"ionisation_energy": 7.95, "electron_affinity": 2.28}, "bottom": {"ionisation_energy": 7.96, "electron_affinity": 2.28}, "gap": 5.68}, "HSE06": {"top": {"ionisation_energy": 7.99, "electron_affinity": 2.42}, "bottom": {"ionisation_energy": 8.0, "electron_affinity": 2.42}, "gap": 5.57}}, "the_crystal's_edges": {"r²SCAN+rVV10": {"top": {"ionisation_energy": 7.19, "electron_affinity": 2.8}, "bottom": {"ionisation_energy": 7.19, "electron_affinity": 2.81}, "gap": 4.38}, "one-shot HSE06": {"top": {"ionisation_energy": 7.93, "electron_affinity": 2.32}, "bottom": {"ionisation_energy": 7.94, "electron_affinity": 2.33}, "gap": 5.61}, "HSE06": {"top": {"ionisation_energy": 7.97, "electron_affinity": 2.46}, "bottom": {"ionisation_energy": 7.98, "electron_affinity": 2.47}, "gap": 5.51}}, "change_in_the_crystal's_ionisation_energy_from_the_bare_film_as_the_faces'_mean": {"r²SCAN+rVV10": -0.41, "one-shot HSE06": -0.41, "HSE06": -0.37, "methods_agree_on_the_sign": "yes"}}, "r²SCAN+rVV10_structure": {"about": "Coordinations are Hoppe's effective ones, with their weighted bond lengths. An anion's charge is Bader's, with its hydrogens'. A face's anions are those down to 1.2 Å under its outer layer of cations.", "space_group_within_0.05_A": "Pca2_1", "its_cut_leaves_two_like_faces": true, "the_crystal": {"coordination": 6.8, "bond_A": 2.148, "bader_charge_e": 2.68, "anions": ["4 O on 3 cations at 2.12 Å, -1.33 e", "4 O on 4 cations at 2.19 Å, -1.35 e"]}, "layers_of_cations_from_the_top": {"coordination": [6.7, 6.8, 6.8, 6.8, 6.8, 6.8, 6.8, 6.7], "bond_A": [2.139, 2.15, 2.15, 2.149, 2.149, 2.15, 2.15, 2.139], "bader_charge_e": [2.69, 2.68, 2.68, 2.68, 2.68, 2.68, 2.68, 2.69]}, "spacings_between_them_A": [2.323, 2.706, 2.357, 2.707, 2.357, 2.706, 2.323], "their_changes_from_the_crystal's_percent": [-1.5, 0.1, -0.1, 0.1, -0.1, 0.1, -1.5], "each_face's_anions_and_any_foreign_ones_inside": {"top": ["2 O on 4 cations at 2.18 Å, -1.35 e", "2 OH on 1 cation at 2.00 Å, -0.66 e", "2 OH on 2 cations at 2.17 Å, -0.69 e"], "bottom": ["2 O on 4 cations at 2.18 Å, -1.35 e", "2 OH on 1 cation at 2.00 Å, -0.66 e", "2 OH on 2 cations at 2.17 Å, -0.68 e"]}, "cell_A": [[5.085, 0.0, 0.0], [0.0, 5.273, 0.0], [0.0, 0.0, 35.6]], "fractional_positions": {"H": "0.4507 0.3068 0.8036; 0.9505 0.1945 0.8036; 0.8200 0.5867 0.7961; 0.3194 0.9153 0.7961; 0.3198 0.4150 0.2039; 0.8202 0.0865 0.2039; 0.9506 0.6943 0.1964; 0.4507 0.8066 0.1964", "O": "0.2803 0.3780 0.7968; 0.7802 0.1230 0.7968; 0.8463 0.6197 0.7698; 0.3462 0.8814 0.7698; 0.9905 0.2359 0.7191; 0.4904 0.2650 0.7191; 0.4856 0.7443 0.7070; 0.9856 0.7566 0.7070; 0.6113 0.1288 0.6530; 0.1113 0.3719 0.6529; 0.6124 0.6292 0.6315; 0.1124 0.8714 0.6315; 0.4949 0.2668 0.5767; 0.9949 0.2336 0.5767; 0.9946 0.7333 0.5656; 0.4946 0.7672 0.5655; 0.6073 0.1319 0.5101; 0.1073 0.3685 0.5101; 0.1074 0.8684 0.4899; 0.6074 0.6319 0.4899; 0.4947 0.2672 0.4345; 0.9947 0.2332 0.4345; 0.9950 0.7336 0.4233; 0.4950 0.7667 0.4233; 0.6126 0.1291 0.3685; 0.1126 0.3714 0.3685; 0.1115 0.8718 0.3471; 0.6115 0.6287 0.3470; 0.9858 0.2564 0.2930; 0.4858 0.2442 0.2930; 0.4907 0.7649 0.2809; 0.9907 0.7357 0.2809; 0.3464 0.3813 0.2302; 0.8465 0.1195 0.2302; 0.7803 0.6227 0.2032; 0.2803 0.8780 0.2032", "Zr": "0.2340 0.5274 0.7455; 0.7340 0.9735 0.7455; 0.7405 0.4699 0.6802; 0.2404 0.0308 0.6802; 0.7439 0.9690 0.6042; 0.2439 0.5315 0.6042; 0.7435 0.4692 0.5380; 0.2435 0.0312 0.5380; 0.2436 0.5312 0.4620; 0.7436 0.9691 0.4620; 0.2441 0.0315 0.3958; 0.7441 0.4690 0.3958; 0.2406 0.5307 0.3198; 0.7406 0.9698 0.3198; 0.7342 0.4733 0.2545; 0.2343 0.0273 0.2545"}}, "notes_on_the_results": {"doubts": ["The bare film that its change counts from is only metastable, 0.12 J/m² over one that has left the phase, in r²SCAN+rVV10."]}, "run_times": ["a crystal's r²SCAN+rVV10 relaxation in VASP, with steps from PET-MAD, 2 runs (12 atoms): 274 to 1,361 s each on 16 vCPUs (AMD EPYC).", "a search of the faces with the learned potential PET-MAD, 5 runs (48 to 60 atoms): 162 to 568 s each on 16 vCPUs (AMD EPYC, Intel Xeon).", "a film's r²SCAN+rVV10 relaxation in VASP, with steps from PET-MAD, 10 runs (48 to 60 atoms): 394 to 1,372 s each on 16 vCPUs (AMD EPYC, Intel Xeon).", "relaxations with the learned potential PET-MAD, 8 runs (48 to 60 atoms): 23 to 91 s each on 8 vCPUs (AMD EPYC, Intel Xeon).", "a film's single points in VASP, in r²SCAN+rVV10, r²SCAN, PBEsol and the LDA, with Bader's charges by critic2, 2 runs (48 to 60 atoms): 703 to 1,036 s each on 16 vCPUs (AMD EPYC, Intel Xeon).", "a film's one-shot HSE06 single point in VASP, after one in r²SCAN+rVV10, 2 runs (48 to 60 atoms): 535 to 927 s each on 16 vCPUs (AMD EPYC, Intel Xeon).", "a film's HSE06 single point in VASP, after one in r²SCAN+rVV10, 2 runs (48 to 60 atoms): 3,537 to 3,808 s each on 32 vCPUs (AMD EPYC).", "a crystal's single points in VASP, in r²SCAN+rVV10, r²SCAN, PBEsol and the LDA, with Bader's charges by critic2 (12 atoms): 230 s on 8 vCPUs (AMD EPYC).", "a crystal's one-shot HSE06 single point in VASP, after one in r²SCAN+rVV10, 3 runs (12 atoms): 86 to 197 s each on 8 vCPUs (AMD EPYC).", "a crystal's HSE06 single point in VASP, after one in r²SCAN+rVV10 (12 atoms): 710 s on 16 vCPUs (Intel Xeon).", "a crystal's single points in VASP, in r²SCAN+rVV10, r²SCAN, PBEsol and the LDA, with Bader's charges by critic2, 2 runs (12 atoms): 179 to 240 s each on 16 vCPUs (AMD EPYC).", "a crystal's HSE06 single point in VASP, after one in r²SCAN+rVV10, 2 runs (12 atoms): 1,148 to 1,197 s each on 32 vCPUs (AMD EPYC).", "a molecule's r²SCAN+rVV10 relaxation in VASP, and its single points in the other functionals (3 atoms): 457 s on 16 vCPUs (AMD EPYC)."]}